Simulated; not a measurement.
{"step": "CH3C(CH)C(CH)CH3* → CH3C(C)C(CH)CH3* + H*", "face": "Ru(10-11)", "about": "Part of a network of reactions for the thermal atomic layer deposition of Ru on itself. The slab was cut from the crystal at rev-vdW-DF2's lattice (a = 2.711, c = 4.276 Å), and is 6.5 Å thick, with its lowest 50% of atoms held. In rev-vdW-DF2 its surface energy is 10% above that of the lowest face that was tried, (0001). In rev-vdW-DF2's tests of this slab with Cl, CO and an adatom, a finer k-mesh than the energies' moved an energy of adsorption by up to 0.02 eV (1.0%), a wider cell (where the site was the same) by 0.008 eV (0.4%), and more held layers by 0.09 eV (4.8%), where the percentages are of those energies' mean size.", "method": "Plane-wave PAW DFT in our DFT code. rev-vdW-DF2 made the structures and vibrations, from starts that learned potentials proposed, and r²SCAN+rVV10, optB88-vdW and RPBE are single points on those structures. optB88-vdW is close kin to rev-vdW-DF2, so their agreement shows little, and RPBE has no dispersion, so it binds large fragments too weakly. A star marks what is adsorbed. Each fragment is alone in its cell on a clean face, where a film that grows is crowded and rough. Energies are electronic, with no zero-point energy unless they say so. The slab is Ru56, with its lowest 28 atoms held, in a cell of 0.93 nm² by 25 Å, with a dipole correction. Its k-mesh is 2×2 shifted for structures and 3×3 for energies, which are extrapolated from a Gaussian smearing of 0.2 eV. Each energy had a search for lower electronic states. rev-vdW-DF2's also tested for a magnet, and the other methods have spin only where it found one. Wavenumbers are with the slab held still, so by the reduced mass the stretch of a bond to one of its atoms is too low, by up to about half where that atom is much the lighter. Reactants and products are each at their lowest found, and apart, from runs that aren't among those timed here. Atoms count as bonded within 1.22 times the sum of their covalent radii plus 0.1 Å, and hollows of different stacking aren't told apart.", "search": "The learned potential PET-MAD began 18 scans and 40 guesses with the bonds half made, and refined the lowest, which it also tried at 24 other places. Another learned potential climbed from 32 copies of the lowest tops. DFT tried 4 of the lowest paths, and a lower one may exist. Moves between sites and conformers are taken to be faster than the step. One calculator jumped between all these structures, which is the likely cause of any warning on its trajectory's energy.", "known_errors": ["Against 15 barriers of small molecules on Ru, Rh, Ir and NiAl, derived from measurements (three are those of functionals that match molecular beams, one of them RPBE), the mean absolute error was 0.41 eV (46% of the mean size) in rev-vdW-DF2, 0.50 (55%) in r²SCAN+rVV10, 0.35 (39%) in optB88-vdW and 0.16 (18%) in RPBE. On average rev-vdW-DF2 put the 7 from the gas 0.56 eV (77%) too low, the 5 splittings on the surface 0.29 eV (31%) too low and the 3 recombinations 0.28 eV (22%) too high. In rev-vdW-DF2, 29 differences between them of over 0.2 eV (0.87 on average) were 58% off, and 86% had the right sign. So rev-vdW-DF2 missed our pass mark (0.2 eV and 25%, with differences under 50% off and 85% right in sign). RPBE met it. Trends between faces are barely tested. No measured case had a halogen, a precursor or a large ligand, or was on Mo or a silicide.", "A random 162 steps were searched again on PET-MAD alone, about three times as hard and from another seed. In rev-vdW-DF2 its top was over 0.1 eV lower (about 14% of a typical barrier) in 24, and that much higher in 11. Only 10 of the lower ones were converged saddles that lead to the products, and those were at most 0.5 eV lower.", "As a test of the program alone, VASP made r²SCAN+rVV10 single points on the same structures for 1099 steps of smaller fragments without spin. Its barriers differed from our DFT code's by a mean 0.004 eV (0.6% of their mean size), and by at most 0.03."], "outcome": "The top is a saddle that was converged on DFT's forces, with a negative curvature along its mode. DFT relaxations from its two sides gave the structures before and after it. Those could stop at 0.05 eV/Å, so either may be a shelf and no true minimum.", "top_above_the_reactants_eV": {"rev-vdW-DF2": 0.3, "r²SCAN+rVV10": 0.3, "optB88-vdW": 0.32, "RPBE": 0.29, "range": "0.03 eV, 10% of their mean size (0.02 eV without RPBE)"}, "reaction_energy_eV": {"rev-vdW-DF2": -0.65, "r²SCAN+rVV10": -0.7, "optB88-vdW": -0.59, "RPBE": -0.66, "range": "0.11 eV, 17% of their mean size (0.11 eV without RPBE)", "signs": "agree"}, "rates": {"about": "By transition-state theory, at kT/h over the highest in free energy of the top and the two sides, with no tunnelling, diffusion or count of equivalent paths. Where two fragments meet, a constant is per site, and is to be multiplied by both coverages. The adsorbate's atoms vibrate harmonically on a rigid slab, with imaginary modes and those under 50 cm⁻¹ raised to that, which understates the entropy of what is loosely bound.", "°C": [200, 300, 400], "forward": {"rev-vdW-DF2_zero_point_change_to_the_top_eV": -0.1, "rev-vdW-DF2_prefactor_over_the_top_at_300_°C_per_s": "1.1e+13", "log10_rate_constant_per_s": {"rev-vdW-DF2": [10.9, 11.3, 11.6], "r²SCAN+rVV10": [10.9, 11.3, 11.6], "optB88-vdW": [10.7, 11.1, 11.5], "RPBE": [11.0, 11.4, 11.7], "range": [0.3, 0.3, 0.2], "range_without_RPBE": [0.2, 0.2, 0.1]}}, "backward": {"rev-vdW-DF2_zero_point_change_to_the_top_eV": -0.01, "rev-vdW-DF2_prefactor_over_the_top_at_300_°C_per_s": "8.7e+12", "log10_rate_constant_per_s": {"rev-vdW-DF2": [2.8, 4.6, 5.9], "r²SCAN+rVV10": [2.4, 4.3, 5.6], "optB88-vdW": [3.3, 5.1, 6.3], "RPBE": [2.9, 4.7, 5.9], "range": [0.9, 0.8, 0.7], "range_without_RPBE": [0.9, 0.8, 0.7]}}}, "in_rev-vdW-DF2": {"apart": {"CH3C(CH)C(CH)CH3*": "C to 3 Ru (×2); C to 1 Ru (×2); H to 1 Ru", "CH3C(C)C(CH)CH3*": "C to 4 Ru; C to 1 Ru (×2); C to 3 Ru", "H*": "H to 3 Ru"}, "along_the_path": {"before": {"eV_against_the_top_on_the_structures_mesh": -0.29, "parting_C1–H2_Å": 1.15, "bonded": "C to 3 Ru (×2); H to 1 Ru; C to 1 Ru (×2)"}, "top": {"eV_against_the_top_on_the_structures_mesh": 0.0, "parting_C1–H2_Å": 1.59, "bonded": "C to 3 Ru (×2); H to 1 Ru; C to 1 Ru (×2)"}, "after": {"eV_against_the_top_on_the_structures_mesh": -0.68, "parting_C1–H2_Å": 2.77, "bonded": "C to 3 Ru (×2); H to 3 Ru; C to 1 Ru (×2)"}}, "at_the_top": {"bonds_to_the_slab_Å": {"C1–Ru(s)": [2.01, 2.01, 2.12], "H2–Ru(s)": [1.67], "C3–Ru(s)": [2.32], "C8–Ru(s)": [2.4], "C9–Ru(s)": [2.05, 2.13, 2.24]}, "own_bonds_Å": {"C1–C3": 1.43, "C3–C4": 1.5, "C3–C8": 1.47, "C8–C9": 1.44, "C9–H10": 1.14, "C8–C11": 1.5}, "bader_charge_e": -0.82, "bader_charges_e": {"C1": -0.43, "C3": -0.05, "C4": 0.03, "C8": -0.04, "C9": -0.41, "C11": 0.02}, "work_function_eV": {"clean": 5.2, "with_it": 4.32}, "d_band_centre_of_the_bonded_atoms_when_clean_eV": -1.38, "largest_move_of_a_slab_atom_Å": 0.15, "wavenumbers_cm-1": "790i 105 114 139 206 236 248 292 296 310 372 395 476 508 554 582 611 643 757 943 963 979 997 1052 1115 1249 1281 1329 1347 1355 1409 1421 1424 1434 1806 2527 2907 2913 2962 2966 3018 3024", "structure_Å": "C1 0.00 0.00 1.29; H2 0.31 -1.50 1.73; C3 -1.15 0.46 2.00; C4 -1.97 -0.37 2.95; H5 -1.66 -0.18 3.99; H6 -3.05 -0.14 2.87; H7 -1.84 -1.44 2.74; C8 -1.22 1.93 2.05; C9 -0.09 2.59 1.43; H10 0.26 3.54 1.95; C11 -2.13 2.62 3.03; H12 -2.09 3.71 2.90; H13 -1.84 2.37 4.06; H14 -3.18 2.30 2.90; Ru(s) -1.46 -0.01 -0.25; Ru(s) 0.87 1.36 0.10; Ru(s) 0.82 -1.43 0.13; Ru(s) -1.45 2.69 -0.21; Ru(s) 0.81 4.08 0.03"}}, "run_times": ["a search for a fragment's poses with the learned potential PET-MAD (70 atoms): 675 s on 16 vCPUs (Intel Xeon).", "a search for a step's saddles with the learned potential PET-MAD (70 atoms): 311 s on 16 vCPUs (AMD EPYC).", "rev-vdW-DF2 search for a saddle and its ends in our DFT code, with the learned potential PET-MAD choosing the steps, 2 runs (70 atoms): 371 to 513 s each on 16 vCPUs (AMD EPYC, Intel Xeon).", "rev-vdW-DF2 relaxation of a slab in our DFT code (56 atoms): 27 s on 16 vCPUs (AMD EPYC).", "rev-vdW-DF2 single point on a slab in our DFT code, with a search for lower electronic states, 3 runs (56 to 70 atoms): 19 to 386 s each on 16 vCPUs (AMD EPYC).", "r²SCAN+rVV10 single point on a slab in our DFT code, with a search for lower electronic states, 2 runs (56 to 70 atoms): 107 to 197 s each on 16 vCPUs (AMD EPYC, Intel Xeon).", "optB88-vdW single point on a slab in our DFT code, with a search for lower electronic states, 2 runs (56 to 70 atoms): 51 to 68 s each on 16 vCPUs (AMD EPYC, Intel Xeon).", "RPBE single point on a slab in our DFT code, with a search for lower electronic states, 2 runs (56 to 70 atoms): 29 to 40 s each on 16 vCPUs (AMD EPYC).", "searches for saddles and their ends with a learned potential, and not DFT (70 atoms): 21 s on one shared H100.", "rev-vdW-DF2 force constants of an adsorbate by finite differences in our DFT code, 3 runs (70 atoms): 372 to 966 s each on 16 vCPUs (AMD EPYC, Intel Xeon)."]}